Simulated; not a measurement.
{"formula": "Sr2Pt3Al5", "space_group": "Ibam", "property": "electric field gradients and quadrupole couplings", "method": {"name": "r²SCAN", "program": "dft", "known_error": "These runs use's own PAW data, which differ from the ground state's."}, "notes": ["The gradients are for atoms at rest. Vzz is the tensor's principal value of largest size. A coupling is the size of eQVzz/h, for the isotope's tabulated quadrupole moment Q (Stone, IAEA, INDC(NDS)-0833, 2021). A site's number counts its element's sites in the structure's order.", "Spin–orbit coupling is left out, which can move the gradients at and beside Pt. In our tests it moved some heavy elements' by next to nothing, and Bi's in Bi₂Se₃ by over half."], "caution": "Some of these results are doubtful; see the notes after them.", "structure": {"cell": {"a": 10.576, "b": 12.584, "c": 5.962}, "sites": [["Sr", "8j", 0.2301, 0.3629, 0], ["Pt", "4a", 0, 0, 0.25], ["Pt", "8j", 0.1075, 0.6365, 0], ["Al", "4b", 0.5, 0, 0.25], ["Al", "8g", 0, 0.2224, 0.25], ["Al", "8j", 0.1558, 0.0973, 0]], "relaxed_in": "r²SCAN", "starting_structure": "a calculated one from the Alexandria database"}, "values": {"sites": {"Sr": {"Vzz_1e21_V_per_m2": 1.69, "asymmetry": 0.0, "isotope": "87Sr", "quadrupole_coupling_size_MHz": 12.5, "highest_NQR_line_MHz": 2.08}, "Pt1": {"Vzz_1e21_V_per_m2": -8.86, "asymmetry": 0.62, "Vzz_axis": "along a"}, "Pt2": {"Vzz_1e21_V_per_m2": -20.7, "asymmetry": 0.57, "Vzz_axis": "at 67° to its shortest bond (to Al)"}, "Al1": {"Vzz_1e21_V_per_m2": 1.32, "asymmetry": 0.75, "isotope": "27Al", "quadrupole_coupling_size_MHz": 4.68, "highest_NQR_line_MHz": 1.29}, "Al2": {"Vzz_1e21_V_per_m2": -0.82, "asymmetry": 0.72, "isotope": "27Al", "quadrupole_coupling_size_MHz": 2.89, "highest_NQR_line_MHz": 0.802}, "Al3": {"Vzz_1e21_V_per_m2": -2.33, "asymmetry": 0.65, "isotope": "27Al", "quadrupole_coupling_size_MHz": 8.27, "highest_NQR_line_MHz": 2.32}}}, "ground_state": {"method": "r²SCAN", "program": "dft", "energy_above_hull_meV_per_atom": 59, "magnetic_order": "none"}, "notes_on_the_results": {"notes": ["By Löwdin's projections in the DFT code, Pt1's d orbitals hold 8.99 electrons, and dxy + dx²−y² − (dxz + dyz)/2 − dz² is −0.04, with z along the axis of Vzz; Pt2's d orbitals hold 9.07 electrons, and dxy + dx²−y² − (dxz + dyz)/2 − dz² is +0.06, with z along the axis of Vzz. These counts move charge from anions to cations, so they compare only between sites with like neighbours, and to about 0.03 electron. A positive imbalance makes Vzz more positive, but uneven p orbitals, which aren't counted, often outweigh it.", "The gradient at Pt1 and Pt2 is what is left of large parts that cancel.", "At Sr, Al1, Al2 and Al3, a coarser mesh of k-points may change the gradient by up to a quarter, or by 0.04 × 10²¹ V/m² where it is small.", "We haven't compared a gradient at Pt1 and Pt2 with measurement, so the known error doesn't cover it."]}, "run_times": {"this_property": ["r²SCAN single point with electric field gradients (20 atoms, 540 k-points): 76 s on 4 vCPUs (AMD EPYC).", "r²SCAN single point with electric field gradients on a coarser k-mesh as a check (20 atoms, 288 k-points): 1.8 min on 4 vCPUs (Intel Xeon).", "r²SCAN single point (20 atoms, 288 k-points): 20 s on 16 vCPUs (AMD EPYC).", "Together these used 18 vCPU-minutes."]}}